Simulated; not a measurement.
{"formula": "Ce7Ni3", "space_group": "P6_3mc", "property": "relaxed structure and ground state", "method": {"name": "revPBE", "program": "dft", "in_general": "The crystal is relaxed with density functional theory in a plane-wave PAW code, using revPBE, a GGA functional, with spin. DFT starts from a learned potential's guess (PET-MAD or PET-OMat) where that lies near the starting structure, and from the starting structure too where the guess goes far. A few collinear magnetic orders are tried wherever a moment survives, and the relaxation keeps the starting symmetry unless such an order lowers it. All this is at 0 K, for perfectly ordered crystals, without zero-point energy, spin–orbit coupling, a Hubbard U or long-range dispersion forces."}, "notes": ["Ce's 4f electrons are in the valence. Functionals often place such levels poorly, and we haven't tested revPBE on them."], "structure": {"cell": {"a": 9.657, "c": 6.046}, "sites": [["Ce", "2b", "1/3", "2/3", 0], ["Ce", "6c", 0.1294, 0.8706, 0.1747], ["Ce", "6c", 0.4591, 0.5409, 0.4619], ["Ni", "6c", 0.1869, 0.8131, 0.7272]], "relaxed_in": "revPBE", "starting_structure": "a measured one from the Crystallography Open Database", "before_relaxation": {"space_group": "P6_3mc", "cell": {"a": 9.92, "c": 6.33}, "sites": [["Ce", "2b", "1/3", "2/3", 0], ["Ce", "6c", 0.125, 0.875, 0.2112], ["Ce", "6c", 0.4609, 0.5391, 0.5123], ["Ni", "6c", 0.1882, 0.8118, 0.7608]]}}, "values": {"volume_Å3_per_atom": 24.42, "density_g_per_cm3": 7.87, "formation_energy_eV_per_atom": -0.182, "band_gap_eV": 0.0, "magnetic_order": "ferromagnetic", "net_spin_moment_μB_per_formula_unit": 1.77, "largest_atomic_spin_moment_μB": 0.29}, "measured": ["Measured at an unlisted temperature: a = 9.920 Å and c = 6.330 Å (Roof et al., Acta Crystallographica 14, 1084, 1961; COD 2310310). The relaxed volume is 9.5% smaller. In the measured cell, the relaxed fractional coordinates put every atom within 0.23 Å of its measured place."], "notes_on_the_results": {"notes": ["Relaxed Ce₇Ni₃: space group P6_3mc, 20 atoms in the primitive cell, 24.42 Å³ per atom, 7.87 g/cm³", "Neighbours: Ce1 has 3 Ni at 2.95 Å and 12 Ce at 3.48 to 3.87 Å. Ce2 has 4 Ni (2 at 2.79, 1 at 2.87 and 1 at 3.48 Å) and 11 Ce at 3.45 to 3.75 Å. Ce3 has 4 Ni (2 at 2.80 and 2 at 3.40 Å, the nearest two 98° apart) and 11 Ce at 3.32 to 3.87 Å. Ni has 9 Ce (6 at 2.79 to 2.95 and 3 at 3.40 to 3.48 Å).", "DFT ends in this structure both from the starting structure and from a learned potential's guess.", "Formation energy: −0.182 eV per atom, from fcc Ce (space group Fm-3m) and ferromagnetic fcc Ni (space group Fm-3m).", "Magnetism: undecided, since the lowest states are too close to rank with confidence. One has no moments, and the results here are for another, which is ferromagnetic, with a net moment of 1.77 μB per formula unit (μ₀M = 0.085 T). The moments within atomic spheres, whose radii are about 0.4 of each atom's shortest bond and so grow with it, are Ce1 0.13, Ce2 0.17, Ce3 0.29 μB. DFT often gives a metal weak moments that the real one lacks, so these may not be real.", "No state is clearly lower than this one, of those found from 43 collinear starts. On the structure relaxed from parallel spins, rougher runs with fewer k-points give the states these energies in meV per magnetic atom: parallel, 0; parallel on Ce3 with the smaller Ce3 opposed (0.2 μB on only 1/12 of the Ce), +0.7; parallel (0.2 μB on only 1/12 of the Ce), +0.7; no moments, +0.7. With the full k-points, and relaxed only where that promised a gain, the best other state lies 0.5 meV per magnetic atom higher. One rougher run, whose opposed spins are slight within the atomic spheres, ended 0.7 meV per magnetic atom above parallel spins, and isn't counted among the other states. The atoms that count as magnetic here are 6/7 of the Ce.", "Band gap (revPBE): none, so it is a metal. The density of states at the Fermi level, averaged over about 0.1 eV, is 2.92 per eV per atom. Its spin polarisation is 27%, in favour of the majority spin."]}, "run_times": {"this_calculation": ["revPBE single point, 13 runs (20 atoms): from 45 s (96 k-points, light settings) to 16 min (96 k-points, spin-polarised, light settings) on 4 vCPUs, summing to 87 min.", "revPBE single point, 42 runs (spin-polarised): from 2.8 min (20 atoms, 200 k-points) to 25 min (20 atoms, 96 k-points, light settings) on 16 vCPUs, summing to 7.4 h.", "revPBE single point, 13 runs (spin-polarised): from 5.9 min (20 atoms, 96 k-points, light settings) to 32 min (20 atoms, 200 k-points) on 32 vCPUs (AMD EPYC), summing to 2.5 h.", "revPBE relaxation, 4 runs (20 atoms): from 3.1 min (112 k-points, 7 steps) to 8.2 min (45 k-points, spin-polarised, 6 steps) on 16 vCPUs (Intel Xeon), summing to 25 min.", "revPBE single point, with its SCF unconverged, 9 runs (20 atoms, spin-polarised): from 6.4 min (96 k-points, light settings) to 37 min (200 k-points) on 16 vCPUs, summing to 1.8 h.", "revPBE single point with band energies (20 atoms, 200 k-points, bands at 72 k-points, spin-polarised): 8.9 min on 16 vCPUs (Intel Xeon).", "Together these used 244 vCPU-hours."]}}